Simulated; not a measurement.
{"formula": "BN", "space_group": "P6_3/mmc", "property": "point defect", "of": {"defect": "Ge on B's site"}, "method": {"name": "r²SCAN+rVV10 supercell at one k-point, searched from several starting structures in PBEsol, relaxed in VASP, given its energies by single points in our DFT code, corrected for its size, and set against HSE06's band edges", "program": "VASP 6.6.1 for the supercells' structures, with our DFT code for their energies, our DFT code for the band edges and the permittivity, and pydefect 0.10.1 for the correction", "known_error": "Twenty donors' levels were 0.15 eV from measured ones on average, but the seven deeper than 0.1 eV were 0.4 off and the worst 1.4; formation energies were 0.5 eV off for Schottky and Frenkel pairs, nearly all in halides, and a like calculation of neutral oxygen vacancies was 0.8 eV off. All those tests but the oxygen vacancies' had VASP's energies for the supercells, and not our DFT code's. The cells weren't relaxed again in our DFT code, which would usually change the energies only slightly. A capture's relaxation and emission peak are more sensitive to that."}, "notes": ["Charges from +1 to −1 were calculated, in a supercell of 96 atoms whose images lie 10.0 Å apart. There, at one mean-value k-point, away from Γ, VASP relaxed nine defect structures with PBEsol, and then, with r²SCAN+rVV10, the best at each charge that the defect held. A relaxation stops, often at its first step in the second functional, once it is predicted to gain under 4 meV more in the first or 8 meV in the second, and that gain is counted. One that runs out of steps may have up to 50 meV left. The size correction (after Kumagai and Oba) uses a static permittivity of 3.0 to 6.3 by axis.", "The remaining notes are on the crystal's structure and ground state.", "A crystal with this formula and space group has been made, but this one began from another, predicted structure, and needn't have the same arrangement of atoms.", "The gap in r²SCAN+rVV10 is typically 20 to 30% too narrow, by our tests."], "caution": "Some of these results are doubtful; see the notes after them.", "values": {"host_band_gap_eV": 4.87, "stable_charges": [1, 0, -1], "transition_levels": [{"charges": "+1/0", "above_valence_band_eV": 2.07, "below_conduction_band_eV": 2.8}, {"charges": "0/-1", "above_valence_band_eV": 2.86, "below_conduction_band_eV": 2.01}], "formation_energy_with_fermi_level_at_valence_band_top_eV": {"+1": 1.62, "0": 3.69, "-1": 6.55}, "formation_energy_with_fermi_level_in_mid_gap_eV": 3.69, "growth_for_these_energies": {"favours_the_defect": "most", "chemical_potentials_from_elements_at_0_K_eV": {"Ge": 0.0, "B": -1.78}, "in_equilibrium_with": ["elemental Ge", "N₂ gas at 1000 K and 1 bar"]}, "unpaired_electrons": {"+1": 0, "0": 1, "-1": 0}, "capture_of_a_carrier": {"charge_before": 1, "captures": "electron", "zero_phonon_line_eV": 2.8, "relaxation_energy_eV": 0.91, "mean_phonon_energy_meV": 88, "huang_rhys_factor": null, "classical_barrier_to_nonradiative_capture_eV": null, "emission_peak_if_radiative_eV": 1.89, "emission_width_at_300_K_eV": 0.69}}, "structure": {"cell": {"a": 2.5, "c": 6.587}, "sites": [["B", "2b", 0, 0, 0.25], ["N", "2c", "1/3", "2/3", 0.25]], "relaxed_in": "r²SCAN+rVV10", "starting_structure": "a calculated one from the Alexandria database"}, "ground_state": {"method": "r²SCAN+rVV10", "program": "our DFT code", "energy_above_hull_meV_per_atom": 0, "magnetic_order": "none"}, "notes_on_the_results": {"notes": ["The perfect crystal gains by a distortion that a defect or a carrier set off in another calculation, so it is probably unstable at 0 K, and these numbers are for the undistorted form.", "Aligned by the mean electrostatic potential, HSE06's valence-band top lies 0.53 eV below r²SCAN+rVV10's, and its conduction-band bottom 0.19 eV above r²SCAN+rVV10's, whose gap is 4.16 eV with the supercell's settings. Unless it is said below, a deep level stays put while those edges move, so its depth changes by that edge's shift.", "The formation energies and levels are from single points in our DFT code with r²SCAN+rVV10, at the same k-point, on the structures that VASP relaxed: the perfect cell's and the defect's at charges of +1, 0 and −1. The elements' energies are our DFT code's too, as the chemical potentials are. The structures, the spins, the orbitals that decide which states count and the relaxation that follows a capture are VASP's. So are r²SCAN's own gap and band edges above.", "At a charge of +1, it has 3 N at 1.75 Å, where B had 3 N at 1.44 Å, and lies 0.9 Å off the site. At a charge of 0, with one unpaired electron and 43% of the atoms' spin on one Ge, it has 3 N at 1.80 Å, where B had 3 N at 1.44 Å, and lies 0.9 Å off the site. At a charge of −1, it has 3 N at 1.83 Å and 1 B at 2.15 Å, where B had 3 N at 1.44 Å, and lies 0.9 Å off the site.", "At a charge of +1 the defect can capture an electron from the conduction-band bottom, which frees 2.80 eV. The atoms then move, by 2.3 amu^½ Å in mass-weighted distance, and give 0.91 eV to phonons, so the emission peaks at 1.89 eV. Of that relaxation, 0.12 eV is the correction for the cell's size, mostly for the ions' polarisation beyond it. The motion and its forces are only those within the cell. By the forces that set off that motion, the phonons' mean energy is 88 meV. That makes the band 0.67 eV wide at half its height in the cold, and 0.69 eV at 300 K. The classical barrier to capture and the Huang–Rhys factor are too sensitive to the small forces that were left on the initial structure to be given. Any error in HSE06's gap passes into these energies. Stiff modes rule the phonons' mean energy, so a Huang–Rhys factor made from it would be a lower bound. In our tests in GaN, this method's emission peaks were 0.15 to 0.9 eV too low.", "N₂ is taken as no richer than at 1000 K and 1 bar, and all else is at 0 K. The supercell's shape and volume were held, and the strain around this Ge reaches its images, so the formation energies may be too high or too low.", "Only the nearest neighbours are listed, so longer bonds may be left out. HSE06 often makes so wide a gap too narrow, by a few tenths of an eV or, in the widest, by over 2 eV, so levels may lie further from one edge or both than is given, and one just inside the true gap may be missed. The edges' error also passes into the formation energies of charged states, and of those with a shallow or localised carrier."]}, "run_times": {"this_property": ["Our DFT code, r²SCAN single point, 2 runs (4 atoms): 3 s (324 k-points) and 4 s (1,350 k-points) on 4 vCPUs (AMD EPYC).", "Our DFT code, r²SCAN single point with band energies, 4 runs (4 atoms, 324 k-points): from 3 s (bands at 15 k-points) to 5 s (bands at 158 k-points) on 4 vCPUs (AMD EPYC), summing to 15 s.", "Our DFT code, HSE06 single point with band energies (4 atoms, 192 k-points, bands at 5 k-points): 9 s on 16 vCPUs (AMD EPYC).", "Our DFT code, r²SCAN single point with band energies (4 atoms, 720 k-points, bands at 4 k-points): 4 s on 4 vCPUs (AMD EPYC).", "Our DFT code, r²SCAN DFPT Γ-point phonons, permittivity and Born charges with their ground state (4 atoms, 324 k-points, further k-points of its own for the field's response): 11 s on 4 vCPUs (AMD EPYC).", "pydefect, finite-size charge corrections, 8 runs: 3 to 4 s each on 4 vCPUs (AMD EPYC), summing to 27 s.", "Our DFT code, r²SCAN+rVV10 single point, 4 runs (96 atoms, 1 k-point): from 17 s to 62 s (spin-polarised) on 4 vCPUs (Intel Xeon), summing to 2.5 min.", "Our DFT code, r²SCAN+rVV10 single point with band energies (4 atoms, 720 k-points, bands at 4 k-points): 7 s on 4 vCPUs (Intel Xeon).", "Its runs, timed or not, include those on the perfect crystal, and any on an element, but not those behind its hull of competing phases."]}}